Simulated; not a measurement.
{"series": "Sn adatoms at steps of Zr", "what_changes": "the step", "about": "These values are gathered from the members' own records, and the series may have further members that aren't given here. A pair of members is compared in the methods that have both. The methods disagree on it if two put it in opposite orders, each by more than any stated margin, and it's otherwise too close to tell if one is within that margin. Signs are counted likewise. A percentage is null where the mean size is within the margin. Agreement between methods doesn't show that they're right.", "quantities": [{"quantity": "barrier for hopping along the step's foot, in eV", "methods_and_checks": ["Plane-wave PAW in the DFT code. Sites and paths were searched on a learned potential that was corrected to each member's first method, and were converged in every semilocal one, while any hybrid's values are single points. The steps lie only four to six rows apart, and wider terraces weren't tried. That, the slab's thinness and its k-mesh can each move a small value by a large part of itself. A barrier for hopping is the highest saddle on the lowest route that was found from the adatom's lowest site to a copy of it, less that site's energy. Against 5 measured barriers along steps, r²SCAN+rVV10's median error is 35% (0.27 eV), and against 10 measured Ehrlich–Schwoebel barriers it is 0.15 eV (120% of their mean size), with 0.68 eV the worst. PBEsol's are 39% and 136%, and RPBE's 30% and 98%. Always guessing the median measured value would err by 18% and 0.05 eV (44%), so both miss our marks. It was noticed afterwards that one measured descent probably counts from a trap at the step's brink. Counted so, r²SCAN+rVV10's median error falls to 0.10 eV (85%), which still misses. Real steps have kinks, at which descent can be easier."], "members": [{"member": "a B step (with a triangular microfacet) of Zr(0001)", "note": "Its own record lists a doubt, and the adatom is only metastable on the surface.", "PBEsol": 0.208, "r²SCAN+rVV10": 0.299, "RPBE": 0.212}, {"member": "an A step (with a square microfacet) of Zr(0001)", "note": "Its own record lists a doubt.", "PBEsol": 0.254, "r²SCAN+rVV10": 0.257, "RPBE": 0.247}], "agreement": {"margin": 0.02, "all methods": {"on_each_member's_sign": {"agree": 2, "disagree": 0}, "on_each_pair's_order": {"agree": 0, "disagree": 1}}, "r²SCAN+rVV10 against PBEsol": {"on_each_member's_sign": {"agree": 2, "disagree": 0}, "on_each_pair's_order": {"agree": 0, "disagree": 1}, "mean_difference": 0.047, "mean_absolute_difference_as_percent_of_the_mean_size": 20.3, "mean_absolute_difference_in_changes_between_members_as_percent_of_their_mean_size": 191.3}, "RPBE against PBEsol": {"on_each_member's_sign": {"agree": 2, "disagree": 0}, "on_each_pair's_order": {"agree": 1, "disagree": 0}, "mean_difference": -0.0015, "mean_absolute_difference_as_percent_of_the_mean_size": 2.4, "mean_absolute_difference_in_changes_between_members_as_percent_of_their_mean_size": 23.9}}}, {"quantity": "Ehrlich–Schwoebel barrier, by a hop, in eV", "methods_and_checks": ["Plane-wave PAW in the DFT code. Sites and paths were searched on a learned potential that was corrected to each member's first method, and were converged in every semilocal one, while any hybrid's values are single points. The steps lie only four to six rows apart, and wider terraces weren't tried. That, the slab's thinness and its k-mesh can each move a small value by a large part of itself. An Ehrlich–Schwoebel barrier is the descent's saddle less that of the terrace's hop. Against 5 measured barriers along steps, r²SCAN+rVV10's median error is 35% (0.27 eV), and against 10 measured Ehrlich–Schwoebel barriers it is 0.15 eV (120% of their mean size), with 0.68 eV the worst. PBEsol's are 39% and 136%, and RPBE's 30% and 98%. Always guessing the median measured value would err by 18% and 0.05 eV (44%), so both miss our marks. It was noticed afterwards that one measured descent probably counts from a trap at the step's brink. Counted so, r²SCAN+rVV10's median error falls to 0.10 eV (85%), which still misses. Real steps have kinks, at which descent can be easier."], "members": [{"member": "a B step (with a triangular microfacet) of Zr(0001)", "note": "Its own record lists a doubt, and the adatom is only metastable on the surface.", "PBEsol": 0.952, "r²SCAN+rVV10": 0.92, "RPBE": 0.822}, {"member": "an A step (with a square microfacet) of Zr(0001)", "note": "Its own record lists a doubt.", "PBEsol": 1.012, "r²SCAN+rVV10": 1.005, "RPBE": 0.92}], "agreement": {"margin": 0.02, "all methods": {"on_each_member's_sign": {"agree": 2, "disagree": 0}, "on_each_pair's_order": {"agree": 1, "disagree": 0}}, "r²SCAN+rVV10 against PBEsol": {"on_each_member's_sign": {"agree": 2, "disagree": 0}, "on_each_pair's_order": {"agree": 1, "disagree": 0}, "mean_difference": -0.0195, "mean_absolute_difference_as_percent_of_the_mean_size": 2.0, "mean_absolute_difference_in_changes_between_members_as_percent_of_their_mean_size": 41.7}, "RPBE against PBEsol": {"on_each_member's_sign": {"agree": 2, "disagree": 0}, "on_each_pair's_order": {"agree": 1, "disagree": 0}, "mean_difference": -0.111, "mean_absolute_difference_as_percent_of_the_mean_size": 11.3, "mean_absolute_difference_in_changes_between_members_as_percent_of_their_mean_size": 63.3}}}, {"quantity": "Ehrlich–Schwoebel barrier, by exchange, in eV", "methods_and_checks": ["Plane-wave PAW in the DFT code. Sites and paths were searched on a learned potential that was corrected to each member's first method, and were converged in every semilocal one, while any hybrid's values are single points. The steps lie only four to six rows apart, and wider terraces weren't tried. That, the slab's thinness and its k-mesh can each move a small value by a large part of itself. An Ehrlich–Schwoebel barrier is the descent's saddle less that of the terrace's hop. Against 5 measured barriers along steps, r²SCAN+rVV10's median error is 35% (0.27 eV), and against 10 measured Ehrlich–Schwoebel barriers it is 0.15 eV (120% of their mean size), with 0.68 eV the worst. PBEsol's are 39% and 136%, and RPBE's 30% and 98%. Always guessing the median measured value would err by 18% and 0.05 eV (44%), so both miss our marks. It was noticed afterwards that one measured descent probably counts from a trap at the step's brink. Counted so, r²SCAN+rVV10's median error falls to 0.10 eV (85%), which still misses. Real steps have kinks, at which descent can be easier."], "members": [{"member": "a B step (with a triangular microfacet) of Zr(0001)", "note": "Its own record lists a doubt, and the adatom is only metastable on the surface.", "PBEsol": -0.037, "r²SCAN+rVV10": -0.06, "RPBE": -0.033}, {"member": "an A step (with a square microfacet) of Zr(0001)", "note": "Its own record lists a doubt.", "PBEsol": -0.019, "r²SCAN+rVV10": -0.079, "RPBE": -0.001}], "agreement": {"margin": 0.02, "all methods": {"on_each_member's_sign": {"agree": 1, "disagree": 0, "too_close_to_tell": 1}, "on_each_pair's_order": {"agree": 0, "disagree": 0, "too_close_to_tell": 1}}, "r²SCAN+rVV10 against PBEsol": {"on_each_member's_sign": {"agree": 1, "disagree": 0, "too_close_to_tell": 1}, "on_each_pair's_order": {"agree": 0, "disagree": 0, "too_close_to_tell": 1}, "mean_difference": -0.0415, "mean_absolute_difference_as_percent_of_the_mean_size": 148.2, "mean_absolute_difference_in_changes_between_members_as_percent_of_their_mean_size": null}, "RPBE against PBEsol": {"on_each_member's_sign": {"agree": 1, "disagree": 0, "too_close_to_tell": 1}, "on_each_pair's_order": {"agree": 0, "disagree": 0, "too_close_to_tell": 1}, "mean_difference": 0.011, "mean_absolute_difference_as_percent_of_the_mean_size": 39.3, "mean_absolute_difference_in_changes_between_members_as_percent_of_their_mean_size": null}}}, {"quantity": "energy at the step's foot, from the terrace, in eV", "methods_and_checks": ["Plane-wave PAW in the DFT code. Sites and paths were searched on a learned potential that was corrected to each member's first method, and were converged in every semilocal one, while any hybrid's values are single points. The steps lie only four to six rows apart, and wider terraces weren't tried. That, the slab's thinness and its k-mesh can each move a small value by a large part of itself. It is negative where the step's foot binds the adatom more strongly than the terrace does. It wasn't checked against measurements."], "members": [{"member": "a B step (with a triangular microfacet) of Zr(0001)", "note": "Its own record lists a doubt, and the adatom is only metastable on the surface.", "PBEsol": -0.721, "r²SCAN+rVV10": -0.85, "RPBE": -0.605}, {"member": "an A step (with a square microfacet) of Zr(0001)", "note": "Its own record lists a doubt.", "PBEsol": -0.794, "r²SCAN+rVV10": -0.85, "RPBE": -0.634}], "agreement": {"margin": 0.02, "all methods": {"on_each_member's_sign": {"agree": 2, "disagree": 0}, "on_each_pair's_order": {"agree": 0, "disagree": 0, "too_close_to_tell": 1}}, "r²SCAN+rVV10 against PBEsol": {"on_each_member's_sign": {"agree": 2, "disagree": 0}, "on_each_pair's_order": {"agree": 0, "disagree": 0, "too_close_to_tell": 1}, "mean_difference": -0.0925, "mean_absolute_difference_as_percent_of_the_mean_size": 12.2, "mean_absolute_difference_in_changes_between_members_as_percent_of_their_mean_size": 100.0}, "RPBE against PBEsol": {"on_each_member's_sign": {"agree": 2, "disagree": 0}, "on_each_pair's_order": {"agree": 1, "disagree": 0}, "mean_difference": 0.138, "mean_absolute_difference_as_percent_of_the_mean_size": 18.2, "mean_absolute_difference_in_changes_between_members_as_percent_of_their_mean_size": 60.3}}}, {"quantity": "adsorption energy at the step's foot, in eV", "methods_and_checks": ["Plane-wave PAW in the DFT code. Sites and paths were searched on a learned potential that was corrected to each member's first method, and were converged in every semilocal one, while any hybrid's values are single points. The steps lie only four to six rows apart, and wider terraces weren't tried. That, the slab's thinness and its k-mesh can each move a small value by a large part of itself. An adsorption energy is from the clean slab and the free atom, and is negative where the atom binds. Against 26 measured adsorption energies of metal atoms, nearly all on metals, r²SCAN+rVV10's median error is 26% (0.53 eV; always guessing the measured median gives 15%), and it binds too strongly in 21. That misses our mark of 10%."], "members": [{"member": "a B step (with a triangular microfacet) of Zr(0001)", "note": "Its own record lists a doubt, and the adatom is only metastable on the surface.", "PBEsol": -5.152, "r²SCAN+rVV10": -5.178, "RPBE": -4.302}, {"member": "an A step (with a square microfacet) of Zr(0001)", "note": "Its own record lists a doubt.", "PBEsol": -5.15, "r²SCAN+rVV10": -5.124, "RPBE": -4.267}], "agreement": {"margin": 0.02, "all methods": {"on_each_member's_sign": {"agree": 2, "disagree": 0}, "on_each_pair's_order": {"agree": 0, "disagree": 0, "too_close_to_tell": 1}}, "r²SCAN+rVV10 against PBEsol": {"on_each_member's_sign": {"agree": 2, "disagree": 0}, "on_each_pair's_order": {"agree": 0, "disagree": 0, "too_close_to_tell": 1}, "mean_difference": 0.0, "mean_absolute_difference_as_percent_of_the_mean_size": 0.5, "mean_absolute_difference_in_changes_between_members_as_percent_of_their_mean_size": null}, "RPBE against PBEsol": {"on_each_member's_sign": {"agree": 2, "disagree": 0}, "on_each_pair's_order": {"agree": 0, "disagree": 0, "too_close_to_tell": 1}, "mean_difference": 0.867, "mean_absolute_difference_as_percent_of_the_mean_size": 16.8, "mean_absolute_difference_in_changes_between_members_as_percent_of_their_mean_size": null}}}]}